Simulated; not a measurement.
{"formula": "Mg2Rh3Al", "space_group": "Cmmm", "property": "plasma frequency and Fermi velocity", "method": {"name": "r²SCAN", "program": "The DFT code and BoltzTraP2 26.3.1", "known_error": "In our tests on 28 metals, its plasma frequencies missed the measured ones by 13% in the median and were mostly too high, most of all in the magnets Fe and FeSn, at 1.7 and 2.6 times the measured."}, "notes": ["BoltzTraP2 interpolated the bands from 946 irreducible k-points. The sums over the Fermi surface are at 300 K, without spin–orbit coupling. The plasma frequency is Drude's, unscreened. All electrons are taken to have one mean free path λ, which isn't calculated. Correlations that make electrons heavier are left out."], "structure": {"cell": {"a": 4.321, "b": 12.931, "c": 3.037}, "sites": [["Mg", "4i", 0, 0.3314, 0], ["Rh", "2c", 0.5, 0, 0.5], ["Rh", "4j", 0, 0.1589, 0.5], ["Al", "2a", 0, 0, 0]], "relaxed_in": "r²SCAN", "starting_structure": "a calculated one from the Alexandria database"}, "values": {"plasma_frequency_eV": 6.23, "rms_fermi_velocity_1e5_m_per_s": 7.68, "resistivity_times_mean_free_path_1e-16_ohm_m2": 9.93, "lowest_plasma_frequency_eV": 6.0, "highest_plasma_frequency_eV": 6.55, "resistivity_times_mean_free_path_along_best_axis_1e-16_ohm_m2": 8.81, "resistivity_times_mean_free_path_along_worst_axis_1e-16_ohm_m2": 10.7}, "ground_state": {"method": "r²SCAN", "program": "dft", "energy_above_hull_meV_per_atom": 2, "magnetic_order": "none"}, "notes_on_the_results": {"notes": ["The plasma frequency is 6.55 eV along c, 6.12 along b and 6.00 along a, with a root mean square of 6.23. On their own k-mesh, these sums have 0.36 states per eV and atom at the Fermi level.", "The resistivity times λ is 8.81 × 10⁻¹⁶ Ω m² along c, 10.5 along b and 10.7 along a, with a harmonic mean of 9.93."]}, "run_times": {"this_property": ["r²SCAN single point with band energies, 3 runs (6 atoms, 486 k-points): from 17 s (bands at 156 k-points) to 23 s (bands at 320 k-points) on 4 vCPUs (AMD EPYC), summing to 60 s.", "r²SCAN single point with band energies, 2 runs (6 atoms, 486 k-points): 6 s (bands at 384 k-points) and 9 s (bands at 946 k-points) on 16 vCPUs (AMD EPYC).", "BoltzTraP2, band interpolation and Boltzmann transport, 3 runs (6 atoms, 5 bands): from 17 s (384 irreducible k-points) to 19 s (946 irreducible k-points) on 4 vCPUs (AMD EPYC), summing to 54 s.", "Together these used 12 vCPU-minutes."]}}